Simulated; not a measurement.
{"formula": "AlN", "space_group": "P6_3mc", "property": "point defect", "of": {"defect": "B on Al's site"}, "method": {"name": "HSE06 supercell at one k-point, with the atoms relaxed from where r²SCAN left them after a search in PBEsol, and corrected for its size, with r²SCAN's changes of energy in a larger supercell of 156 atoms", "program": "VASP 6.6.1, with our DFT code for the band gap and the permittivities, and pydefect 0.10.1 for the correction", "known_error": "This sort of defect wasn't checked systematically, but donors' levels deeper than 0.1 eV were 0.3 eV from measured ones on average, and anion vacancies' 0.5 eV; it binds localised holes less deeply than our study in r²SCAN, by up to 2 eV in the widest gaps; those tests had no larger supercell and no relaxation in the hybrid. This method failed a later check on impurities of many sorts, though it would have passed without the cases in Ge. It missed 11 of 52 measured levels, and we allowed at most a fifth. With each missed one put at a band edge, it was off by 17% of the gap on average, and a guess of mid-gap by 24%. That leaves out 54 more, which it hadn't settled or hadn't been run for. Of the 33 in hosts other than Ge it missed 2, and was off by 9%, against that guess's 24%."}, "notes": ["Charges from +2 to −2 were calculated, in a supercell of 64 atoms whose images lie 9.6 Å apart. There, at one mean-value k-point, away from Γ, VASP relaxed 19 defect structures with PBEsol, and then, with r²SCAN, the best at each charge that the defect held. A relaxation stops, often at its first step in the second functional, once it is predicted to gain under 4 meV more in the first or 8 meV in the second, and that gain is counted. One that runs out of steps may have up to 50 meV left. The size correction (after Kumagai and Oba) uses a static permittivity of 7.7 to 9.1 by axis.", "An electron that might trap itself beside it wasn't sought. Only the nearest neighbours are listed, so longer bonds may be left out.", "The remaining notes are on the crystal's structure and ground state.", "The gap in r²SCAN is typically 20 to 30% too narrow, by our tests."], "caution": "Some of these results are doubtful; see the notes after them.", "values": {"host_band_gap_eV": 5.6, "stable_charges": [0], "transition_levels": []}, "structure": {"cell": {"a": 3.107, "c": 4.979}, "sites": [["Al", "2b", "1/3", "2/3", 0], ["N", "2b", "1/3", "2/3", 0.3816]], "relaxed_in": "r²SCAN", "starting_structure": "a measured one from the Crystallography Open Database"}, "ground_state": {"method": "r²SCAN", "program": "our DFT code", "energy_above_hull_meV_per_atom": 0, "magnetic_order": "none"}, "notes_on_the_results": {"notes": ["VASP then relaxed the perfect cell and five of the defect's structures in HSE06, on the same lattice. The perfect cell's atoms hardly moved. The valence-band top is the perfect cell's highest level, moved by r²SCAN's step from its k-point to the true top, and the gap of 5.6 eV is HSE06's by our DFT code.", "With r²SCAN, VASP also relaxed the states that are stable or nearly so in a larger supercell, of 156 atoms whose images lie 12.3 Å apart, and corrected them likewise. That changed their energies by 0.00 eV at +1 and −0.03 eV at 0. HSE06 wasn't run in that cell, and its energies at those charges are given the same changes.", "The defect is neutral at every Fermi level, with no level found in the gap. No positive state was found to be stable in the gap (though the crossing (+1/0) lies only 0.13 eV inside the valence band). No negative state was found to be stable in the gap.", "Counting from the valence-band top, the study from r²SCAN's energies, in the same gap, has (+1/0) at 0.14 eV. That study's energy at a charge of +1 isn't plain r²SCAN's, whose self-interaction tends to spread a carrier. The trapped hole's energy is taken from its orbital, as calculated in the same structure without that carrier.", "At a charge of 0, it has 4 N at 1.66 Å, where Al had 4 N at 1.89 Å.", "At a charge of +2 it can rearrange, but the best such structure that was found misses being stable by 0.28 eV where it comes nearest: it has 4 N at 1.51 to 2.03 Å, where Al had 4 N at 1.89 Å, and lies 0.3 Å off the site, and one N atom has moved 1.1 Å towards the defect's site.", "The defect's own relaxation in HSE06 gained 0.01 eV at +2, 0.02 eV at +1, 0.00 eV at 0, 0.01 eV at −1 and 0.00 eV at −2.", "HSE06 often makes so wide a gap too narrow, by a few tenths of an eV or, in the widest, by over 2 eV, so levels may lie further from one edge or both than is given, and one just inside the true gap may be missed.", "The remaining notes are on the crystal's structure and ground state.", "Only estimates put some other structures of this formula higher, so one may still be lower. They rest partly on a stored DFT result in our DFT code's r²SCAN, and partly on structures that a learned potential relaxed, and DFT didn't."]}, "run_times": {"this_property": ["Our DFT code, r²SCAN single point (4 atoms, 320 k-points): 4 s on 4 vCPUs (AMD EPYC).", "Our DFT code, HSE06 single point (4 atoms, 144 k-points): 3 s on 16 vCPUs (AMD EPYC).", "Our DFT code, r²SCAN single point with band energies (4 atoms, 600 k-points, bands at 4 k-points): 4 s on 4 vCPUs (AMD EPYC).", "Our DFT code, r²SCAN DFPT Γ-point phonons, permittivity and Born charges with their ground state (4 atoms, 320 k-points, 320-point k-mesh for the density and further k-points of its own for the field's response): 8 s on 4 vCPUs (Intel Xeon).", "pydefect, finite-size charge corrections, 27 runs: 2 to 4 s each on 4 vCPUs, summing to 58 s.", "Its runs, timed or not, include those on the perfect crystal, and the semilocal search for the defect's structures."]}}